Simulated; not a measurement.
{"formula": "V6AuSn", "space_group": "Pm-3", "property": "magnetic moments under pressure", "method": {"name": "r²SCAN, from cells of slightly less and more volume with the shape and atoms relaxed, at 0 K", "program": "dft", "known_error": "In our tests of r²SCAN on three strongly magnetic metals, the net moment's fall with pressure was within 12% of the measured one in two of them, but three times too small in YFe₂, and in 29 crystals whose d ln m/d ln V was 1 or more, another meta-GGA found no magnetic order in half, and typically differed by a factor of two in the rest."}, "notes": ["r²SCAN can give V, Cr or Mn moments that are too large, or that the real metal lacks, and may then make it far too soft. In one test, on ten metals in which a third or more of the atoms were of those elements and had at least 1 μB, three bulk moduli were 24 to 43% below the measured ones, and the rest within 18%.", "The values leave out spin–orbit coupling.", "The remaining notes are on the crystal's structure and ground state.", "r²SCAN can give a metal moments that are too large, or that the real one lacks, and can choose the wrong order."], "caution": "The crystal's structure or ground state is in some doubt; see the notes after the results.", "structure": {"cell": {"a": 4.955}, "sites": [["V", "6f", 0.2459, 0, 0.5], ["Au", "1a", 0, 0, 0], ["Sn", "1b", 0.5, 0.5, 0.5]], "relaxed_in": "r²SCAN", "starting_structure": "a calculated one from the Open Quantum Materials Database"}, "values": {"log_moment_slope_with_log_volume": 2.77, "hydrostatic_bulk_modulus_GPa": 132}, "ground_state": {"method": "r²SCAN", "program": "dft", "energy_above_hull_meV_per_atom": 19, "magnetic_order": "antiferromagnetic"}, "notes_on_the_results": {"notes": ["With 2% less and more volume (steps of 0.02 in ln V), and the shape and atoms relaxed, in the same magnetic order, the pressure changes by +2.77 and −2.50 GPa, which is a bulk modulus of 132 GPa.", "The integral of the spin density's size, which is 1.23 μB per atom, changes by −5.62% when squeezed and by +5.46% when stretched, so d ln m/d ln V is 2.77.", "The remaining notes are on the crystal's structure and ground state.", "In its magnetic order, a distortion strains the crystal by up to 1.4% and shifts atoms by up to 0.04 Å, which is averaged out in the structure that is given."]}, "run_times": {"this_property": ["r²SCAN relaxation in a fixed cell, 5 runs (8 atoms, 686 k-points, spin-polarised): from 23 s (1 step) to 47 s (3 steps) on 16 vCPUs (AMD EPYC), summing to 3.0 min."]}}